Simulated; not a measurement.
{"formula": "Li4CdGe2S7", "space_group": "Cc", "property": "orbital make-up of the electronic states", "method": {"name": "r²SCAN, with Löwdin's projections of the states", "program": "our DFT code", "known_error": "In our tests on 61 crystals, our DFT code and VASP agreed within 0.05 eV on a centre and 1 point on a share nine times in ten, but another choice of orbitals often changes a share by 10 to 60% of itself, and typically moves a centre by 0.1 eV, or by 0.3 for an early metal's d and 0.7 for a metal's p."}, "notes": ["Our DFT code projects the states on free atoms' orbitals, made orthogonal by Löwdin's method, and our own script averages over energy, so counts and shares are approximate.", "A shell's centre is the mean energy of the middle 80% of its filled states, over all its element's atoms, and its marks are the means around their 10% and 90% points. Its count includes its share of the bonds, so a formally empty shell has one too.", "In our tests against measurement (in arXiv:1505.05245 and arXiv:2007.11150), r²SCAN put the d states of Zn and Cd 1.6 to 3.2 eV too high.", "Energies are from the valence-band top, and states are counted down to −17 eV. A shell may have gaps between its marks, so its centre is a mean and needn't be a level. Weight in a distant band can pull a mark far out, and the centre too.", "The shares of the highest filled and the lowest empty state are means over any states that are degenerate with them. Those within 0.3 eV can differ, since a flatter band nearby can outweigh that state.", "The rest of the states lies in shells that aren't named, such as most elements' outer s, or in no orbital, as between the atoms. At the lowest empty state it is so large that the named shells are a poor description. Most metals' empty p shells aren't projected on, so their neighbours' counts and shares take in part of that weight.", "The remaining notes are on the crystal's structure and ground state.", "The gap in r²SCAN is typically 20 to 30% too narrow, by our tests."], "structure": {"cell": {"a": 16.944, "b": 6.794, "c": 10.199, "beta": 93.68}, "sites": [["Li", "4a", 0, 0.1614, 0], ["Li", "4a", 0.0634, 0.3146, 0.3589], ["Li", "4a", 0.2092, 0.3282, 0.0758], ["Li", "4a", 0.3535, 0.3275, 0.777], ["Cd", "4a", 0.2806, 0.1383, 0.4223], ["Ge", "4a", 0.1373, 0.165, 0.7017], ["Ge", "4a", 0.4266, 0.1763, 0.1333], ["S", "4a", 0.0334, 0.33, 0.7856], ["S", "4a", 0.106, 0.1422, 0.1687], ["S", "4a", 0.1706, 0.3323, 0.5272], ["S", "4a", 0.233, 0.2048, 0.8591], ["S", "4a", 0.3279, 0.3265, 0.2246], ["S", "4a", 0.3981, 0.1365, 0.5932], ["S", "4a", 0.4536, 0.3331, 0.9564]], "relaxed_in": "r²SCAN", "starting_structure": "a guess, made by putting other elements into another crystal's structure, and relaxing or resizing it with learned potentials"}, "values": {"filled_shells": {"Cd 4d": {"electrons_per_atom": 10.0, "centre_eV": -7.3, "lower_mark_eV": -7.6, "upper_mark_eV": -6.8}, "Ge 4s": {"electrons_per_atom": 1.2, "centre_eV": -9.52, "lower_mark_eV": -13.6, "upper_mark_eV": -6.2}, "Ge 4p": {"electrons_per_atom": 2.2, "centre_eV": null, "lower_mark_eV": null, "upper_mark_eV": -2.4}, "S 3p": {"electrons_per_atom": 4.9, "centre_eV": -1.64, "lower_mark_eV": -4.4, "upper_mark_eV": -0.3}}, "shares_within_0.3_eV_of_the_valence_band_top_percent": {"S 3p": 97, "Cd 4d": 1, "the rest": 2}, "shares_within_0.3_eV_of_the_conduction_band_bottom_percent": {"S 3p": 43, "Ge 4s": 27, "Ge 4p": 6, "the rest": 23}, "shares_of_the_highest_filled_state_percent": {"S 3p": 97, "Cd 4d": 1, "the rest": 2}, "shares_of_the_lowest_empty_state_percent": {"S 3p": 27, "Ge 4s": 18, "Ge 4p": 4, "the rest": 51}}, "ground_state": {"method": "r²SCAN", "program": "our DFT code", "energy_above_hull_meV_per_atom": 0, "magnetic_order": "none"}, "notes_on_the_results": {"notes": ["Part of Ge 4p lies far down, among the s bands, which pull its lower mark down to −11.9 eV, and can pull its centre too, which comes out at −5.73 eV, so neither is given as a value."]}, "run_times": {"this_property": ["Our DFT code, r²SCAN single point with density of states (28 atoms, 48 k-points, 486-point k-mesh for the density of states): 1.8 min on 16 vCPUs (AMD EPYC)."]}}